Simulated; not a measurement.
{"formula": "CoF3", "space_group": "C222", "property": "relaxed structure and formation energy", "method": {"name": "r²SCAN+U (U = 2.3 eV on Co)", "program": "dft", "known_error": "On oxides and halides with a U in our tests, it missed measured formation enthalpies by 0.03 eV per atom and volumes by 1% on average. Its competing phases and elements may have used any of our builds. Put on one zero, their energies agreed within 0.13 meV per atom in nine of ten, but about one magnetic run in fifty ended in another state."}, "notes": ["A learned potential took the relaxation's first steps, and DFT finished it. No distortion of lower symmetry was looked for, except any that an order of spins or orbitals brings, so the crystal may be unstable against one.", "The hull is built from a list of measured and predicted phases of these elements, in the same method. Most of those were relaxed by a learned potential and then loosely by DFT, which in a few left the potential's cell as it was.", "The energies of the metals with a U, and of O₂, F₂ and Cl₂, each have a shift that is fitted to measured formation enthalpies.", "In our tests on fluorides of Cr and Co, the method favoured the metal's higher valence by about 0.2 eV per metal atom, which bears on the energy above the hull.", "A label such as Co1 counts that element's sites, in the structure's order.", "The formation energy is relative to Co's fitted energy and F₂'s fitted energy.", "Its gap is called direct or indirect in the zone of the magnetic cell, which is twice as large as the crystal's primitive cell and folds its bands.", "In our tests on five chlorides and bromides, the gap in r²SCAN with a U was up to 1.5 eV too narrow. We have tested no fluoride, whose gap may be several eV too narrow.", "r²SCAN+U can choose the wrong magnetic order, or give one to a crystal that really has none.", "With a U, an order of the d orbitals can distort a crystal far more than it really does."], "caution": "Some of these results are doubtful; see the notes after them.", "values": {"formation_energy_eV_per_atom": -2.108, "energy_above_hull_meV_per_atom": 23, "band_gap_eV": 2.32, "gap_is_direct": true, "least_direct_gap_eV": 2.32, "density_g_per_cm3": 3.49, "volume_Å3_per_atom": 13.77, "magnetic_order": "antiferromagnetic", "kind_of_order_is_decided_in_this_method": true, "net_moment_μB_per_formula_unit": 0.0, "dimensions_of_bonding": 3, "is_polar": false, "nearest_neighbours_Å": {"Co–F": 1.83}, "neighbours": {"Co1 and Co2": "6 F at 1.83 to 1.97 Å [CoF₆ octahedron]", "F1, F2, F3, F4, F5 and F6": "2 Co at 1.83 to 1.97 Å (176 to 180° apart)"}, "shortest_distances_of_other_pairs_Å": {"Co–Co": 3.79}, "lowest_mixture_of_other_formulas": [{"formula": "Co2F7", "space_group": "C2/c", "share_of_atoms": 0.75, "formation_energy_eV_per_atom": -1.88, "structure_is_from": "our own calculations"}, {"formula": "CoF2", "space_group": "P4_2/mnm", "share_of_atoms": 0.25, "formation_energy_eV_per_atom": -2.363, "structure_is_from": "the Materials Project"}], "energy_above_that_mixture_meV_per_atom": -107}, "measured": ["Measured on CoF3 (phase not stated): density 3.88 g/cm³ (hexagonal crystals).", "Measured on CoF3 (R-3c): density 3.89 g/cm³ (293 K).", "Measured on CoF3 (R-3c): formation enthalpy -2.102 eV/atom (298 K).", "Measured on CoF3 (R-3c): formation enthalpy -790.78 kJ/mol.", "Measured on CoF3 (R-3c): formation enthalpy -187 kcal/mol (single crystal, 298 K).", "Measured on CoF3 (R-3c): volume 12.09 Å³/atom (diffraction)."], "structure": {"cell": {"a": 7.595, "b": 15.191, "c": 3.82}, "sites": [["Co", "4g", 0, 0.1246, 0], ["Co", "4g", 0, 0.375, 0], ["F", "2a", 0, 0, 0], ["F", "2b", 0, 0.5, 0], ["F", "4g", 0, 0.2451, 0], ["F", "4h", 0, 0.1204, 0.5], ["F", "4h", 0, 0.3718, 0.5], ["F", "8l", 0.2447, 0.3743, 0.9927]], "relaxed_in": "r²SCAN+U (U = 2.3 eV on Co)", "before_relaxation": {"source": "a calculated one from the Materials Project", "space_group": "Cmmm", "cell": {"a": 7.648, "b": 15.377, "c": 3.874}, "sites": [["Co", "4i", 0, 0.1253, 0], ["Co", "4i", 0, 0.375, 0], ["F", "2a", 0, 0, 0], ["F", "2b", 0.5, 0, 0], ["F", "4i", 0, 0.2448, 0], ["F", "4j", 0, 0.1212, 0.5], ["F", "4j", 0, 0.3698, 0.5], ["F", "8p", 0.2436, 0.3738, 0]]}}, "notes_on_the_results": {"notes": ["The crystal's structure is within 0.1 Å of space group Cmmm.", "The crystal's relaxation began in space group Cmmm with 16 atoms in the primitive cell, and didn't keep that symmetry.", "Through its 6 F, each Co shares corners with 6 Co (Co–F–Co 176 to 180°).", "The crystal lies 23 meV per atom above another structure of this formula, in space group C2/c. That structure has a formation energy of −2.131 eV per atom and 11.9 Å³ per atom, and is listed with 8 atoms in its primitive cell. On its own mesh of k-points, that structure's gap is 2.4 eV in r²SCAN+U (a full calculation may find another magnetic order, and a gap that differs by about 1 eV).", "Occupations of the d shells' natural orbitals, out of 1 for each spin, with U = 2.3 eV on Co: Co1, majority 1.00, 0.99 × 3, 0.98 and minority 1.00, 0.29, 0.19, 0.13, 0.11; Co2, majority 1.00, 0.99 × 2, 0.98 × 2 and minority 1.00, 0.29, 0.20, 0.12, 0.11.", "The electrons with a U may settle in several states, and this is the lowest that a search found in this cell. The orbitals with a U have less symmetry than the starting structure, and the atoms were free to follow."]}, "run_times": {"relaxation_and_ground_state": ["The learned potential PET-OMat, first guess at the structure, which DFT may not use (16 atoms): 11 s on 4 vCPUs (Intel Xeon).", "r²SCAN+U single point, 29 runs: from 10 s to 82 s (both of those: 16 atoms, 54 k-points, spin-polarised) on 4 vCPUs, summing to 23 min.", "r²SCAN+U single point, 8 runs (32 atoms, spin-polarised, light settings): from 17 s (24 k-points) to 42 s (40 k-points) on 16 vCPUs, summing to 3.4 min.", "r²SCAN+U search for the lowest filling of the orbitals, 3 runs (spin-polarised, light settings): from 69 s (32 atoms, 9 k-points) to 7.0 min (16 atoms, 12 k-points) on 4 vCPUs (Intel Xeon), summing to 14 min.", "r²SCAN+U relaxation, 5 runs (spin-polarised): from 29 s (32 atoms, 96 k-points, 2 steps) to 57 s (32 atoms, 3×3×3 k-mesh, 8 steps) on 16 vCPUs, summing to 3.6 min.", "r²SCAN+U single point with band energies, 2 runs (32 atoms, 96 k-points, spin-polarised): 71 s (bands at 20 k-points) and 81 s (bands at 30 k-points) on 16 vCPUs (Intel Xeon).", "Together these used 5.0 vCPU-hours."]}}